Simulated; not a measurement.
{"formula": "In3CrS6", "space_group": "R3", "property": "magnetocrystalline anisotropy and orbital moments", "method": {"name": "r²SCAN with spin–orbit coupling, in the projected form, by second variation", "program": "dft", "known_error": "On insulators with first-row d³ or high-spin d⁵ ions in our tests, it missed the measured anisotropy by up to 0.35 meV per magnetic atom. On eight of those in the DFT code, second variation missed by up to 0.13 meV, which was half of that crystal's measured value, and gave the wrong sign for one with a tiny anisotropy. r²SCAN has no unique form for spins that can tilt. On 60 random magnets with small cells, in the DFT code but with older PAW data and coarser k-meshes, the spin–orbit part in its multicollinear form, which we trust less, differed from the projected form's by a median of 21%, and had the other sign for 6. In the projected form, second variation came within 10% of self-consistent runs for 56 of the 58 of those that had both."}, "notes": ["These values belong to the calculated collinear order, which may well not be the real one, and another order would have others.", "The anisotropy is for 0 K, and includes the dipolar energy. We haven't tested the orbital moments against measurements.", "An element's sites are numbered as they come in the structure.", "The remaining notes are on the crystal's structure and ground state.", "r²SCAN can choose the wrong magnetic order, or give one to a crystal that really has none."], "caution": "The crystal's structure or ground state is in some doubt; see the notes after the results.", "values": {"anisotropy_constant_MJ_per_m3": 0.0026, "anisotropy_energy_meV_per_magnetic_atom": 0.0034, "easy_axis": "[−0.10 1 0.14]", "hard_axis": "[1 0.47 0.10]", "direction_is_clear_of_the_known_error": false, "orbital_moments_μB": {"spins along [−0.10 1 0.14]": {"Cr": -0.019}, "spins along [0.65 1 −0.64]": {"Cr": -0.019}}}, "structure": {"cell": {"a": 6.464, "c": 17.321}, "sites": [["In", "3a", 0, 0, 0], ["In", "3a", 0, 0, 0.2067], ["In", "3a", 0, 0, 0.4897], ["Cr", "3a", 0, 0, 0.6961], ["S", "9b", 0.0362, 0.3405, 0.7677], ["S", "9b", 0.0456, 0.6694, 0.2717]], "relaxed_in": "r²SCAN", "starting_structure": "a calculated one from the Alexandria database"}, "ground_state": {"method": "r²SCAN", "program": "dft", "energy_above_hull_meV_per_atom": 40, "magnetic_order": "antiferromagnetic"}, "notes_on_the_results": {"notes": ["In the calculated order, spins are opposed in 2/3 of the Cr–Cr pairs at 6.46 Å and in 1/3 at 6.87 Å. The real crystal's pattern can be another.", "Spin–orbit coupling is added to the collinear state by second variation. In r²SCAN the spin moments within atomic spheres are Cr ±2.74, S1 ±0.03, S2 ±0.03 μB. Without spin–orbit coupling, and on a rough k-mesh, the gap is about 1.7 eV.", "The easiest direction comes out as [−0.10 1 0.14]. Spins along [0.65 1 −0.64] cost 0.0034 meV per magnetic atom more, and along [1 0.47 0.10], the hardest, 0.0161. The barrier between the first two is K = 0.0026 MJ/m³, to within about 0.0001 from the k-points and their smearing. K is less than semilocal functionals usually miss by in an insulator, so which direction is easier isn't settled. The order has less symmetry than the crystal, and this is for the domain whose spins are reversed by the shortest step along [110] and kept by that along b.", "In meV per magnetic atom, the energy along [0.65 1 −0.64] less that along [−0.10 1 0.14] is made of +0.0021 from spin–orbit coupling in second variation and +0.0013 from the dipolar fields between the atoms (without a sample's shape). Half the change in each element's spin–orbit energy is In −0.0021, Cr +0.0047, S −0.0006. That splits what two elements cause together equally between them, and would add up to the first part if second order were exact.", "Orbital moments are means over a site's atoms, projected on orthogonalised (Löwdin) atomic orbitals, in second variation, and positive where parallel to the atom's spin.", "The dipolar part is summed over the spin density of the run without spin–orbit coupling. It leaves out each atom's field on itself, taking an atom to be all the points that lie nearest to it. With touching spheres as the atoms, it would be +0.0015 meV per magnetic atom, in place of +0.0013.", "In its projected form, r²SCAN sees the spin density only along the direction that is being tested, so a tilt of the spins away from that direction has no exchange field.", "The finest k-mesh has 192 points, with a smearing of 0.05 eV. The directions are compared by their free energies at that smearing. The PAW data and the cutoff, of 528 eV, are the defaults of the DFT code.", "The remaining notes are on the crystal's structure and ground state.", "Without a U, the gap in r²SCAN of a compound with moments on an open d shell can be several times too narrow."]}, "run_times": {"this_property": ["r²SCAN single point (20 atoms, 24 k-points, spin-polarised): 34 s on 4 vCPUs (Intel Xeon).", "NumPy and SciPy, dipolar sum over the spin density: 16 s on 4 vCPUs (Intel Xeon).", "r²SCAN single point with force-theorem magnetic anisotropy, continued from the converged state, 2 runs (20 atoms, 24 k-points, spin-polarised): 2.0 min and 9.1 min (192-point k-mesh for the non-self-consistent bands) on 4 vCPUs (Intel Xeon).", "Together these used 48 vCPU-minutes."]}}